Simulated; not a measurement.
{"formula": "Au8In2Al", "space_group": "Immm", "property": "Bader charges", "method": {"name": "r²SCAN, with Bader's analysis of the density", "program": "our DFT code", "known_error": "In our tests on over 100 crystals, our DFT code's and VASP's mean charges of an element differed by 0.01 e in the median, and by about 0.3 e at most, in perchlorates, where our DFT code's match a calculation with all the electrons."}, "notes": ["Sites are numbered by element in the order of the structure's list, and are given only where an element's atoms differ by 0.05 e or more.", "A Bader charge is not an oxidation state: in a salt it's usually smaller, and in an alloy it also counts how the atoms share the space.", "Our own script averages the atoms' charges, and gives any maximum of the density on a bond between two like atoms of a non-metal or metalloid to those atoms.", "Electrons between the atoms, as in an electride, count as an atom's unless the density has a maximum there.", "The values leave out spin–orbit coupling."], "caution": "The crystal's structure or ground state is in some doubt; see the notes after the results.", "values": {"mean_charges_e": {"Au": -0.49, "In": 0.92, "Al": 2.07}, "charges_of_unlike_sites_e": {"Au1": -0.5, "Au2": -0.26, "Au3": -0.59}, "mean_basin_volumes_Å3": {"Au": 20.9, "In": 15.7, "Al": 5.7}}, "structure": {"cell": {"a": 4.501, "b": 6.744, "c": 13.467}, "sites": [["Au", "4g", 0, 0.2352, 0], ["Au", "4i", 0, 0, 0.1859], ["Au", "8l", 0, 0.2346, 0.3658], ["In", "4j", 0.5, 0, 0.3238], ["Al", "2b", 0, 0.5, 0.5]], "relaxed_in": "r²SCAN", "starting_structure": "a calculated one from the Alexandria database"}, "ground_state": {"method": "r²SCAN", "program": "our DFT code", "energy_above_hull_meV_per_atom": 18, "magnetic_order": "none"}, "notes_on_the_results": {"notes": ["The remaining notes are on the crystal's structure and ground state.", "Started from a learned potential's guess instead, DFT relaxes the crystal into another form, with space group Immm and 18.91 Å³ per atom, which is 5 meV per atom lower."]}, "run_times": {"this_property": ["Our DFT code, r²SCAN single point with Bader charges (11 atoms, 432 k-points): 35 s on 4 vCPUs (AMD EPYC)."]}}